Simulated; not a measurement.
{"formula": "Fe7ZnAl4", "space_group": "P-3m1", "property": "electric field gradients and quadrupole couplings", "method": {"name": "r²SCAN", "program": "dft", "known_error": "In our tests on 74 crystals, none a known magnet or with a U, 83 quadrupole couplings lay typically 10% from the measured ones, but small ones can be far off, and in four salts with nearly degenerate d orbitals Fe's Mössbauer splittings were mostly 1.6 to 3 times too large."}, "notes": ["The gradients are for atoms at rest. Vzz is the tensor's principal value of largest size. A coupling is the size of eQVzz/h, for the isotope's tabulated quadrupole moment Q (Stone, IAEA, INDC(NDS)-0833, 2021). A site's number counts its element's sites in the structure's order.", "The gradients are those of the magnetic state, whose order, uneven filling of the orbitals or slight distortion can give a site a gradient or an asymmetry that the structure's symmetry forbids. Where it makes a site's atoms differ, the largest is given. An NQR line leaves out the hyperfine field of that order, which would split it.", "The remaining notes are on the crystal's structure and ground state.", "r²SCAN puts the magnetic metals Cr, Fe and Co too low in energy beside many of their compounds, so one that has been made can seem unstable, most of all where that element is among its competing phases.", "r²SCAN can give a metal moments that are too large, or that the real one lacks, and can choose the wrong order."], "caution": "Some of these results are doubtful; see the notes after them.", "values": {"sites": {"Fe1": {"Vzz_1e21_V_per_m2": -4.64, "asymmetry": 0.01}, "Fe2": {"Vzz_1e21_V_per_m2": 2.33, "asymmetry": 0.29}, "Fe3": {"Vzz_1e21_V_per_m2": 0.69, "asymmetry": 0.04}, "Fe4": {"Vzz_1e21_V_per_m2": -3.35, "asymmetry": 0.2}, "Zn": {"Vzz_1e21_V_per_m2": 2.95, "asymmetry": 0.47, "isotope": "67Zn", "quadrupole_coupling_size_MHz": 8.69, "highest_NQR_line_MHz": 2.51}, "Al1": {"Vzz_1e21_V_per_m2": 0.18, "asymmetry": 0.57, "Vzz_axis": "along c (along its bonds to Al and Fe)", "isotope": "27Al", "quadrupole_coupling_size_MHz": 0.651, "highest_NQR_line_MHz": 0.185}, "Al2": {"Vzz_1e21_V_per_m2": 0.82, "asymmetry": 0.28, "Vzz_axis": "along c (along its bonds to Al and Fe)", "isotope": "27Al", "quadrupole_coupling_size_MHz": 2.92, "highest_NQR_line_MHz": 0.863}}}, "structure": {"cell": {"a": 4.143, "c": 10.163}, "sites": [["Fe", "1a", 0, 0, 0], ["Fe", "2c", 0, 0, 0.2384], ["Fe", "2d", "1/3", "2/3", 0.1824], ["Fe", "2d", "1/3", "2/3", 0.4228], ["Zn", "1b", 0, 0, 0.5], ["Al", "2d", "1/3", "2/3", 0.6672], ["Al", "2d", "1/3", "2/3", 0.9225]], "relaxed_in": "r²SCAN", "starting_structure": "a calculated one from the Alexandria database"}, "ground_state": {"method": "r²SCAN", "program": "dft", "energy_above_hull_meV_per_atom": 56, "magnetic_order": "ferromagnetic"}, "notes_on_the_results": {"notes": ["By Löwdin's projections, Al1's p orbital along the axis of Vzz holds 0.92 electrons, and the two across it 1.00 each on average; Al2's p orbital along the axis of Vzz holds 0.83 electrons, and the two across it 0.91 each on average. These counts move charge from anions to cations, so they compare only between sites with like neighbours, and to about 0.03 electron. In our tests an imbalance of under 0.2 electron followed the gradient poorly.", "At Fe1, Fe2, Fe3, Fe4 and Zn, a coarser mesh of k-points may change the gradient by up to a quarter, or by 0.04 × 10²¹ V/m² where it is small.", "The remaining notes are on the crystal's structure and ground state.", "In its magnetic order, a distortion strains the crystal by up to 2.2% and shifts atoms by up to 0.03 Å, which is averaged out in the structure that is given.", "The search for the ground state has two passes, and its times and messages cover both. That descent is used where it ends clearly lower. The competing phases had no such descent, so a magnetic one may have a lower state too, which would raise the crystal against it.", "The filling of the orbitals can lower the symmetry, and so split sites and k-points that would be equivalent. The space group, polarity and names of k-points here are those of the structure with any slight distortion averaged out. To within 0.01 Å, the relaxed atoms themselves have the space group C2/m."]}, "run_times": {"this_property": ["r²SCAN single point with electric field gradients, 2 runs (12 atoms, spin-polarised): 3.0 min (576 k-points) and 11 min (1,280 k-points) on 4 vCPUs (Intel Xeon).", "r²SCAN single point (12 atoms, 576 k-points, spin-polarised): 3.4 min on 4 vCPUs (Intel Xeon).", "Together these used 68 vCPU-minutes."]}}